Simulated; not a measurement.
{"step": "Al(CH3)3* → Al(CH3)2* + CH3*", "covered_by": "Al*, 13 in the cell, or 14.3 a nm²", "face": "CoAl(110)", "about": "Part of a network of reactions for the thermal atomic layer deposition of CoAl on itself. The slab was cut from the crystal at rev-vdW-DF2's lattice (a = 2.839 Å), and is 6.2 Å thick, with its lowest 50% of atoms held and Al and Co outermost. It's the face that NiAl and RhAl have lowest in rev-vdW-DF2, and its surface energy is 5% above that of CoAl's own lowest, (210), at the middle of the film's range of chemical potentials. In rev-vdW-DF2's tests of this slab with Cl, CO and an adatom, a finer k-mesh than the energies' moved an energy of adsorption by up to 0.02 eV (0.8%), a wider cell (where the site was the same) by 0.006 eV (0.3%), and more held layers by 0.04 eV (1.9%), where the percentages are of those energies' mean size. The clean slab has no moment in rev-vdW-DF2, but r²SCAN+rVV10 has a magnetic state that is 41 meV an atom lower, which isn't used.", "method": "Plane-wave PAW DFT in our DFT code. rev-vdW-DF2 made the structures and vibrations, from starts that learned potentials proposed, and r²SCAN+rVV10, optB88-vdW and RPBE are single points on those structures. optB88-vdW is close kin to rev-vdW-DF2, so their agreement shows little. RPBE has no dispersion, so it binds large fragments too weakly, to the slab and to each other. A star marks what is adsorbed. Energies are electronic, with no zero-point energy unless they say so. PET-MAD ran with D3 dispersion. The slab is Al32Co32, with its lowest 32 atoms held, in a cell of 0.91 nm² by 25 Å, with a dipole correction. Its k-mesh is 2×2 shifted for structures and 3×3 shifted for energies, which are extrapolated from a Gaussian smearing of 0.2 eV. Each energy had a search for lower electronic states. rev-vdW-DF2's also tested for a magnet, and the other methods have spin only where it found one. In a bond or a structure the slab's atoms are marked (s) and the layer's (l), and z is from the slab's highest atom under the layer alone. Atoms count as bonded within 1.22 times the sum of their covalent radii plus 0.1 Å, and hollows of different stacking aren't told apart. Wavenumbers are with the slab held still, so by the reduced mass the stretch of a bond to one of its atoms is too low, by up to about half where that atom is much the lighter. The layer is held still too, so the stretch of a heavy atom's bond to one of its light atoms can be several times too low. The layer serves as the surface. Its atoms stay near their places in the lowest arrangement found in which all touch the slab, and none of the slab's moves by over about 1.8 Å. Each energy is taken against that layer alone. Whatever the equation names is added to the whole layer. Whether such a layer would form, or last at a process's temperature, isn't tested here. Each reactant and product is at its lowest found, in a cell of its own with the whole layer.", "the_layer_alone_in_rev-vdW-DF2": {"copies_by_their_bonds": {"Al to 2 Al and 2 Co": 8, "Al to 2 Al": 3, "no bond to the slab": 2}, "contacts_of_bonding_length_between_copies": {"Al–Al": 30}}, "search": "The learned potential PET-MAD began 18 scans and 40 guesses with the bonds half made, and refined the lowest. DFT tried 3 of its lowest paths, and a lower one may exist. Moves between sites are taken to be faster than the step.", "known_errors": ["Against 15 barriers of small molecules on Ru, Rh, Ir and NiAl, derived from measurements (three are those of functionals that match molecular beams, one of them RPBE), the mean absolute error was 0.41 eV (46% of the mean size) in rev-vdW-DF2, 0.50 (55%) in r²SCAN+rVV10, 0.35 (39%) in optB88-vdW and 0.16 (18%) in RPBE. On average rev-vdW-DF2 put the 7 from the gas 0.56 eV (77%) too low, the 5 splittings on the surface 0.29 eV (31%) too low and the 3 recombinations 0.28 eV (22%) too high. In rev-vdW-DF2, 29 differences between them of over 0.2 eV (0.87 on average) were 58% off, and 86% had the right sign. So rev-vdW-DF2 missed our pass mark (0.2 eV and 25%, with differences under 50% off and 85% right in sign). RPBE met it. Trends between faces are barely tested. No measured case had a halogen, a precursor or a large ligand, or was on Mo or a silicide.", "In all 26 whole reactions that were checked against tabulated enthalpies (of metal halides, carbonyls and RuO₄), all four methods put the way from the gaseous precursor to the film too far uphill, by a mean 1.6 to 1.9 eV a molecule (47% to 57% of the mean size). Their spread doesn't show this error, and how it's shared among the steps is unknown.", "That check is of clean faces. Among spectators only two values were checked, water's binding among O on Ru and CO's barrier to burning among O on Rh (with 0.44 of a layer, against the measured 0.5), and the mean absolute error was 0.18 eV (20% of the mean size) in rev-vdW-DF2, 0.33 (37%) in r²SCAN+rVV10, 0.18 (21%) in optB88-vdW and 0.27 (30%) in RPBE. These are too few for a pass.", "A lower arrangement may exist. A fragment that is no step's reactant has seldom had such a start.", "Of 161 random states and tops on covered faces, a search twice as long from another seed found one lower by over 0.1 eV for 29 (18%), by 1.12 eV at most, and only a higher one for 25. It found one for 1 of the 2 that had none.", "In 14 random cases with no spin in the narrower cells, VASP's r²SCAN+rVV10 gave the saddles' heights over their two ends within 0.008 eV of this program's on average (1.0% of their mean size), and 0.04 eV at worst."], "outcome": "On the lowest proposed path DFT found no saddle, and its start relaxed straight to the products. The top is no stationary point: DFT relaxed it with its reacting coordinates held where PET-MAD's path was highest, and with springs on any other bond within the adsorbate that was about to part.", "top_above_the_reactants_eV": {"covered": {"rev-vdW-DF2": -0.06, "r²SCAN+rVV10": -0.01, "optB88-vdW": -0.07}, "clean": {"rev-vdW-DF2": 0.06, "r²SCAN+rVV10": 0.08, "optB88-vdW": 0.08, "RPBE": 0.09}}, "top_above_the_free_molecule_eV": {"covered": {"rev-vdW-DF2": -1.38, "r²SCAN+rVV10": -1.51, "optB88-vdW": -1.41, "signs": "agree"}, "clean": {"rev-vdW-DF2": -1.27, "r²SCAN+rVV10": -1.62, "optB88-vdW": -1.12, "RPBE": -0.09}}, "top_above_the_products_eV": {"covered": {"rev-vdW-DF2": 0.24, "r²SCAN+rVV10": 0.19, "optB88-vdW": 0.25}, "clean": {"rev-vdW-DF2": 0.65, "r²SCAN+rVV10": 0.57, "optB88-vdW": 0.67, "RPBE": 0.78}}, "reaction_energy_eV": {"covered": {"rev-vdW-DF2": -0.3, "r²SCAN+rVV10": -0.19, "optB88-vdW": -0.33, "RPBE": -0.47, "range": "0.28 eV, 87% of their mean size (0.14 eV without RPBE)", "signs": "agree"}, "clean": {"rev-vdW-DF2": -0.59, "r²SCAN+rVV10": -0.49, "optB88-vdW": -0.59, "RPBE": -0.69}}, "rates": {"about": "By transition-state theory, at kT/h over the highest in free energy of the top and the two sides, with no tunnelling, diffusion or count of equivalent paths. Where two fragments meet, a constant is per site, and is to be multiplied by both coverages. The adsorbate's atoms vibrate harmonically on a rigid slab, with imaginary modes and those under 50 cm⁻¹ raised to that, which understates the entropy of what is loosely bound. They leave out the layer's own vibrations and the entropy of its arrangements.", "°C": [200, 300, 400], "forward": "In every method its free energy only falls, so it's at the theory's ceiling of kT/h, about 1e13 per s.", "backward": {"rev-vdW-DF2_zero_point_change_to_the_top_eV": 0.0, "rev-vdW-DF2_prefactor_over_the_top_at_300_°C_per_s": "7.4e+11", "log10_rate_constant_per_s": {"rev-vdW-DF2": [8.3, 9.0, 9.4], "r²SCAN+rVV10": [9.5, 9.9, 10.2], "optB88-vdW": [8.1, 8.7, 9.2], "RPBE": [6.6, 7.5, 8.2], "range": [2.9, 2.4, 2.0], "range_without_RPBE": [1.4, 1.2, 1.0]}}, "from_the_gas": {"about": "Of an ideal gas that is trapped at every collision, and then either leaves or takes this step, on 15 sites a nm².", "collisions_per_site_and_s_at_10_Pa": [9500.0, 8600.0, 8000.0], "log10_chance_per_collision": {"rev-vdW-DF2": [0.0, 0.0, 0.0], "r²SCAN+rVV10": [0.0, 0.0, 0.0], "optB88-vdW": [0.0, 0.0, 0.0], "RPBE": [-0.1, -0.3, -0.7], "range": [0.1, 0.3, 0.7], "range_without_RPBE": [0.0, 0.0, 0.0]}}}, "in_rev-vdW-DF2": {"apart": {"Al(CH3)3*": "Al to 3 Al; C to 1 Al (×2)", "Al(CH3)2*": "Al to 2 Al", "CH3*": "C to 1 Al"}, "along_the_path": {"top": {"eV_against_the_top_on_the_structures_mesh": 0.0, "parting_Al1–C10_Å": 2.73, "bonded": "Al to 3 Al; C to 1 Al"}, "after": {"eV_against_the_top_on_the_structures_mesh": -0.14, "parting_Al1–C10_Å": 4.23, "bonded": "Al to 2 Al; C to 1 Al"}}, "at_the_top": {"bonds_to_the_slab_Å": {"Al1–Al(l)": [2.73, 2.86, 2.96], "C10–Al(l)": [2.02]}, "own_bonds_Å": {"Al1–C2": 1.99, "Al1–C6": 1.98}, "bader_charge_e": -0.51, "bader_charges_e": {"Al1": 1.71, "C2": -0.71, "C6": -0.71, "C10": -0.76}, "work_function_eV": {"the_layer_alone": 4.09, "with_it": 4.15}, "wavenumbers_cm-1": "82i 35 50 76 89 116 129 133 150 159 189 219 443 541 587 598 611 623 650 669 704 1159 1164 1202 1373 1390 1392 1394 1399 1407 2911 2918 2919 2978 2981 2991 2999 3000 3001", "structure_Å": "Al1 0.00 0.00 4.64; C2 1.62 0.68 5.59; H3 1.40 0.65 6.67; H4 1.88 1.72 5.32; H5 2.51 0.05 5.42; C6 -1.07 -1.37 5.57; H7 -0.76 -2.38 5.25; H8 -2.15 -1.28 5.34; H9 -0.94 -1.31 6.66; C10 -1.45 2.14 5.53; H11 -1.06 3.11 5.89; H12 -2.53 2.09 5.75; H13 -0.98 1.38 6.19; Al(l) -1.36 2.25 3.52; Al(l) 1.91 0.02 2.38; Al(l) -0.75 0.06 2.02"}}, "notes": ["Where a top lies below the reactants or the products, the barrier is only the rise to the higher of those."], "doubts": ["Some of these results are doubtful; see the notes after them."], "notes_on_the_results": {"doubts": ["In rev-vdW-DF2 4 of 5 starts of Al(CH3)3* didn't stay as they were. The lowest of those became Al(CH3)2* + CH3*, 0.32 eV below the given state, which may be short-lived.", "On PET-MAD 64 of 112 starts of Al(CH3)3* broke up, so it may split as it lands. Its state is only the lowest that stayed whole.", "In rev-vdW-DF2 1 of 4 starts of Al(CH3)3* on the clean face didn't stay as they were. The lowest of those became Al(CH3)2* + CH3*, 0.58 eV below the given state, which may be short-lived.", "On PET-MAD 50 of 112 starts of Al(CH3)3* on the clean face broke up, so it may split as it lands. Its state is only the lowest that stayed whole.", "In rev-vdW-DF2 2 of 5 starts of Al(CH3)2* didn't stay as they were. The lowest of those became Al(CH3)* + CH3*, 0.93 eV below the given state, which may be short-lived.", "In rev-vdW-DF2 3 of 5 starts of Al(CH3)2* on the clean face didn't stay as they were. The lowest of those became Al(CH3)* + CH3*, 0.47 eV below the given state, which may be short-lived.", "Another path has a saddle in rev-vdW-DF2, at +0.25 eV from this top."]}, "run_times": ["a search for a fragment's layers with the learned potential PET-MAD (84 atoms): 1,540 s on 16 vCPUs (AMD EPYC).", "anneals by molecular dynamics, and relaxations with a learned potential, and not DFT (77 atoms): 107 s on one shared H100.", "relaxations with a learned potential, and not DFT (77 atoms): 1 s on one shared H100.", "rev-vdW-DF2 relaxation of a slab in our DFT code, 5 runs (77 atoms): 35 to 51 s each on 16 vCPUs (AMD EPYC).", "rev-vdW-DF2 single point on a slab in our DFT code, with a search for lower electronic states, 4 runs (77 to 90 atoms): 25 to 481 s each on 16 vCPUs (AMD EPYC).", "a search for a fragment's poses with the learned potential PET-MAD (90 atoms): 1,281 s on 16 vCPUs (AMD EPYC).", "a search for a step's saddles with the learned potential PET-MAD (90 atoms): 1,202 s on 16 vCPUs (AMD EPYC).", "rev-vdW-DF2 search for a saddle and its ends in our DFT code, with the learned potential PET-MAD choosing the steps (90 atoms): 755 s on 16 vCPUs (AMD EPYC).", "r²SCAN+rVV10 single point on a slab in our DFT code, with a search for lower electronic states, 2 runs (77 to 90 atoms): 115 to 127 s each on 16 vCPUs (AMD EPYC).", "optB88-vdW single point on a slab in our DFT code, with a search for lower electronic states, 2 runs (77 to 90 atoms): 29 to 52 s each on 16 vCPUs (AMD EPYC, Intel Xeon).", "RPBE single point on a slab in our DFT code, with a search for lower electronic states, 2 runs (77 to 90 atoms): 25 to 29 s each on 16 vCPUs (AMD EPYC).", "rev-vdW-DF2 force constants of an adsorbate by finite differences in our DFT code, 3 runs (90 atoms): 268 to 769 s each on 16 vCPUs (AMD EPYC, Intel Xeon)."]}